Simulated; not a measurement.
{"formula": "Mg3ZnS4", "space_group": "P-43m", "property": "point defect", "of": {"defect": "interstitial Mg"}, "method": {"name": "r²SCAN supercell at one k-point, searched from several starting structures in PBEsol, corrected for its size, and set against HSE06's band edges", "program": "VASP 6.6.1, with our DFT code for the band edges and the permittivity, and pydefect 0.10.1 for the correction"}, "notes": ["Charges from +2 to 0 were calculated, in a supercell of 48 atoms whose images lie 9.7 Å apart. There, at one mean-value k-point, away from Γ, VASP relaxed seven defect structures with PBEsol, and then, with r²SCAN, the best at each charge that the defect held. A relaxation stops, often at its first step in the second functional, once it is predicted to gain under 4 meV more in the first or 8 meV in the second, and that gain is counted. One that runs out of steps may have up to 50 meV left. The size correction (after Kumagai and Oba) uses a static permittivity of 6.8.", "Only its likeliest places were calculated, so a lower one may have been missed. Only the nearest neighbours are listed, so longer bonds may be left out. HSE06 often makes so wide a gap too narrow, by a few tenths of an eV or, in the widest, by over 2 eV, so levels may lie further from one edge or both than is given, and one just inside the true gap may be missed. The edges' error also passes into the formation energies of charged states, and of those with a shallow or localised carrier.", "The remaining notes are on the crystal's structure and ground state.", "The gap in r²SCAN is typically 20 to 30% too narrow, by our tests."], "caution": "Some of these results are doubtful; see the notes after them.", "values": {"host_band_gap_eV": 4.1, "stable_charges": [2, 0], "further_charges_may_be_stable": true, "transition_levels": [{"charges": "+2/0", "above_valence_band_eV": 3.29, "below_conduction_band_eV": 0.81}], "formation_energy_with_fermi_level_at_valence_band_top_eV": {"+2": -2.64, "+1": 0.65, "0": 3.94}, "formation_energy_with_fermi_level_in_mid_gap_eV": 1.46, "growth_for_these_energies": {"favours_the_defect": "most", "chemical_potentials_from_elements_at_0_K_eV": {"Mg": -1.39}, "in_equilibrium_with": ["the phases into which the crystal would decompose, in its place", "elemental Zn", "solid MgS from the Materials Project", "solid ZnS from the Materials Project"]}, "opposite_growth": {"chemical_potentials_from_elements_at_0_K_eV": {"Mg": -3.35}, "in_equilibrium_with": ["the phases into which the crystal would decompose, in its place", "elemental S", "solid MgS from the Materials Project"], "adds_to_formation_energy_eV": 1.96}, "capture_of_a_carrier": {"charge_before": 0, "captures": "hole", "zero_phonon_line_eV": 3.28, "relaxation_energy_eV": 1.23, "mean_phonon_energy_meV": 25, "huang_rhys_factor": 49.1, "classical_barrier_to_nonradiative_capture_eV": 0.86, "emission_peak_if_radiative_eV": 2.06, "emission_width_at_300_K_eV": 0.62}}, "structure": {"cell": {"a": 5.594}, "sites": [["Mg", "3c", 0, 0.5, 0.5], ["Zn", "1a", 0, 0, 0], ["S", "4e", 0.2437, 0.2437, 0.2437]], "relaxed_in": "r²SCAN", "starting_structure": "a calculated one from the Alexandria database"}, "ground_state": {"method": "r²SCAN", "program": "our DFT code", "energy_above_hull_meV_per_atom": 35, "magnetic_order": "none"}, "notes_on_the_results": {"notes": ["Aligned by the mean electrostatic potential, HSE06's valence-band top lies 0.45 eV below r²SCAN's, and its conduction-band bottom 0.08 eV above r²SCAN's, whose gap is 3.57 eV with the supercell's settings. Unless it is said below, a deep level stays put while those edges move, so its depth changes by that edge's shift.", "The level (+2/0) takes more than one electron at once, but there the charge +1 lies 0.01 eV higher, so near that a negative U isn't shown.", "At a charge of +2, it has 4 S at 2.37 Å. At a charge of 0, it has 4 S at 2.46 to 2.72 Å and 1 Zn at 2.48 Å, and one Zn atom has moved 0.9 Å off its site.", "These energies put the crystal 35 meV per atom above its competing phases of other formulas, so it is taken as level with them, which narrows the chemical potentials' range or fixes them. From its element at 0 K, whatever else that would form, it costs 1.39 eV less.", "At a charge of 0 the defect can capture a hole from the valence-band top, which frees 3.28 eV. The atoms then move, by 9.3 amu^½ Å in mass-weighted distance, and give 1.23 eV to phonons, so the emission peaks at 2.06 eV. Of that relaxation, 0.18 eV is the correction for the cell's size, mostly for the ions' polarisation beyond it. The motion and its forces are only those within the cell. By the forces that set off that motion, the phonons' mean energy is 25 meV, and so the Huang–Rhys factor is 49. That makes the band 0.41 eV wide at half its height in the cold, and 0.62 eV at 300 K. The two states' parabolas cross 0.86 eV up, which is the classical barrier to capture without light. Any error in HSE06's gap passes into these energies. This capture is at the level (+1/0), 3.28 eV above the valence-band top and 0.82 eV below the conduction-band bottom. That isn't among the levels above, since the state at a charge of +1 misses being stable by 0.01 eV where it comes nearest. In that state, with one unpaired electron and 42% of the atoms' spin on one Zn, it has 4 S at 2.42 to 2.55 Å and 1 Zn at 2.63 Å. Stiff modes rule the phonons' mean energy, so the Huang–Rhys factor is a lower bound. In our tests in GaN, this method's emission peaks were 0.15 to 0.9 eV too low.", "No run was made at a negative charge, since the search stops where PBEsol shows no level of the defect's own for more electrons, so such a state isn't ruled out.", "With the Fermi level less than 1.32 eV above the valence-band top its energy is below zero, so it would form until it had pushed the Fermi level back."], "on_the_method": {"known_error": "This sort of defect wasn't checked systematically, but donors' levels deeper than 0.1 eV were 0.4 eV from measured ones on average, and anion vacancies' 0.6 eV; formation energies were 0.5 eV off for Schottky and Frenkel pairs, nearly all in halides, and a like calculation of neutral oxygen vacancies was 0.8 eV off."}}, "run_times": {"this_property": ["Our DFT code, r²SCAN single point (8 atoms, 54 k-points): 2 s on 4 vCPUs (AMD EPYC 9R45).", "Our DFT code, HSE06 single point (8 atoms, 32 k-points): 11 s on 16 vCPUs (AMD EPYC).", "Our DFT code, r²SCAN single point with band energies (8 atoms, 108 k-points, bands at 4 k-points): 6 s on 4 vCPUs (AMD EPYC).", "Our DFT code, r²SCAN DFPT Γ-point phonons, permittivity and Born charges with their ground state (8 atoms, 54 k-points, further k-points of its own for the field's response): 38 s on 4 vCPUs (AMD EPYC).", "pydefect, finite-size charge corrections, 9 runs: 2 to 3 s each on 4 vCPUs (AMD EPYC), summing to 19 s.", "Its runs, timed or not, include those on the perfect crystal, and any on an element, but not those behind its hull of competing phases."]}}